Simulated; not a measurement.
{"formula": "KH2PO4", "space_group": "I-42d", "property": "band gap", "method": {"name": "HSE06, without phonons or spin–orbit coupling, but for the values that name the coupling", "program": "dft"}, "notes": ["HSE06's band edges were sought on its k-mesh, at points where the ground state's bands lie at or near their edges, and where its own levels pointed to a narrower gap. So a place that symmetry doesn't fix is usually taken from those bands, and is only rough.", "Coordinates of k are in the reciprocal axes of the conventional cell.", "The remaining notes are on the crystal's structure and ground state.", "A measured crystal that otherwise matches it is reported with a distortion to a lower symmetry, which the calculated one lacks.", "A real form can lie above another if it is made at high pressure or temperature. DFT can also misrank two forms, as r²SCAN puts rutile above anatase, and hcp Co above bcc."], "values": {"band_gap_eV": 7.59, "gap_type": "indirect, but nearly direct", "valence_top_at": "near k = (0.28, 0.28, 0)", "conduction_bottom_at": "Γ", "least_direct_gap_eV": 7.61, "least_direct_gap_at": "Γ", "band_gap_with_spin_orbit_eV": 7.59}, "measured": ["Measured: band gap 6.95 eV (298 K).", "Measured: band gap 7.0 eV (298 K).", "Measured: band gap 7.6 eV (tetragonal paraelectric)."], "structure": {"cell": {"a": 7.399, "c": 6.93}, "sites": [["K", "4a", 0, 0, 0], ["H", "8d", 0.3543, 0.25, 0.125], ["P", "4b", 0, 0, 0.5], ["O", "16e", 0.0879, 0.6475, 0.8768]], "relaxed_in": "r²SCAN", "starting_structure": "a calculated one from the Materials Project"}, "ground_state": {"method": "r²SCAN", "program": "dft", "energy_above_hull_meV_per_atom": 10, "band_gap_eV": 6.45, "magnetic_order": "none"}, "notes_on_the_results": {"notes": ["Spin–orbit coupling doesn't change the gap in r²SCAN on this structure, and so is taken not to change HSE06's.", "The remaining notes are on the crystal's structure and ground state.", "The crystal lies 10 meV per atom above another structure of this formula, a measured one (COD 1008175) in space group Fdd2."], "on_the_method": {"known_error": "In our tests on 19 crystals other than halides to which it gave over 6 eV, HSE06 missed the measured gap, mostly an edge of absorption, by 0.65 eV on average, and was usually too narrow."}}, "run_times": {"this_property": ["HSE06 single point with band energies (16 atoms, 3×3×3 k-mesh, bands at 5 k-points): 15 s on 16 vCPUs (AMD EPYC).", "r²SCAN+SOC single point with band energies (16 atoms, 45 k-points, with a search for the band edges over many further k-points): 26 s on 16 vCPUs (AMD EPYC).", "Together these used 11 vCPU-minutes.", "Of these, the runs added for a study of the band edges with spin–orbit coupling (methods run: r²SCAN+SOC) used 6.9 vCPU-minutes.", "A calculation may also rest on runs that weren't added for it."]}}